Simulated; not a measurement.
{"formula": "PaSnI6", "space_group": "C2/m", "property": "refractive index and optical absorption", "method": {"name": "r²SCAN+rVV10 by independent particles, moved to HSE06's gap, without excitons, local fields, phonons or spin–orbit coupling", "program": "dft", "known_error": "We have no test on magnets, and in our tests on 54 other crystals with direct gaps over 1.2 eV, it missed the refractive index measured below the gap by 3% on average."}, "notes": ["Spin–orbit coupling, which is left out, splits a partly filled f shell, and may change the gap and this spectrum markedly.", "The onsets share the error of HSE06's gap. We have no test on such magnets, and in our tests on four magnetic dioxides of actinides HSE06 missed the measured gap by 0.3 eV on average.", "The remaining notes are on the crystal's structure and ground state.", "Few compounds of Pa have been made, so a missing competing phase is likelier than usual.", "A partly filled 5f shell has several states in r²SCAN, and a calculation can end in one that is up to 0.1 eV per atom above the lowest, with another gap and another ranking of the magnetic orders.", "r²SCAN puts the filled 5f levels of protactinium too high and the empty ones too low, so the real gap may be much wider than r²SCAN's, as it was by 1.5 to 2 eV in our tests of three dioxides.", "With spin–orbit coupling a gap in r²SCAN+rVV10 is usually too narrow, so it needn't be nearer the real one than the gap without.", "r²SCAN+rVV10 can choose the wrong magnetic order, or give one to a crystal that really has none."], "caution": "Some of these results are doubtful; see the notes after them.", "structure": {"cell": {"a": 7.63, "b": 12.74, "c": 7.602, "beta": 108.06}, "sites": [["Pa", "2a", 0, 0, 0], ["Sn", "2d", 0, 0.5, 0.5], ["I", "4i", 0.2493, 0, 0.7611], ["I", "8j", 0.2383, 0.1676, 0.2458]], "relaxed_in": "r²SCAN+rVV10", "starting_structure": "a calculated one from the Alexandria database"}, "values": {"refractive_index_at_long_wavelengths": 2.16, "electronic_permittivity": 4.64, "refractive_index_at_589_nm": 2.25, "refractive_index_at_589_nm_by_polarisation": {"along b": 2.15, "at 44° from c": 2.28, "at 25° from a": 2.3}, "birefringence_at_long_wavelengths": 0.117, "birefringence_at_589_nm": 0.149, "abbe_number": 17, "onset_of_direct_absorption_at_1_per_μm_eV": 3.73, "onset_above_band_gap_eV": 1.05, "onset_of_direct_absorption_at_10_per_μm_eV": 4.33, "direct_absorption_at_589_nm_per_μm": 0, "efficiency_of_an_ideal_solar_cell_0.5_μm_thick_by_direct_absorption_percent": 0.9}, "ground_state": {"method": "r²SCAN+rVV10", "program": "dft", "energy_above_hull_meV_per_atom": 11, "magnetic_order": "antiferromagnetic"}, "notes_on_the_results": {"notes": ["Every transition is moved up by 1.78 eV, which makes the least direct gap 2.79 eV, as in HSE06. The band gap in HSE06 is 2.68 eV, and without phonons nothing is absorbed between the two.", "The transition across r²SCAN+rVV10's least direct gap is forbidden or nearly so: its Kane energy 2|p|²/m is under 0.01 eV. The first transition at that point whose mean Kane energy is 1 eV or more lies 2.48 eV higher.", "Direct absorption that is under 1 per μm, but can still matter in a thick piece, begins at the least direct gap of 2.79 eV.", "Some polarisation reaches 1 per μm at 3.69 eV, and at 3.89 eV all of them do, a spread of 0.21 eV. The first polarisation lies at 32° from c and the last along b, 90° apart.", "Up to 10 eV, the mean ε₂, smoothed by 0.1 eV, has peaks of 6.6 at 5.0 eV, 9.5 at 6.1 eV and 4.7 at 9.1 eV.", "Sunlight (AM1.5G) offers 4.2 mA/cm² above the band gap of 2.68 eV, of which a film 500 nm thick on a mirror, with no reflection at its front, absorbs 0.4 by direct transitions. With only the radiative loss of a perfect absorber with that gap, a film's efficiency would be 0.9%. That is as uncertain as the absorption near the edge.", "The shift exceeds the gap that it corrects, so the strength of the absorption near the edge is uncertain. Where that absorption is strong, the index is uncertain too, even at long wavelengths. In a magnet one shift for all transitions is crude, and those within an ion's own shell, which colour many such crystals, are missing. Local fields would lower the index and the absorption most for light polarised perpendicular to its layers. In our tests on four layered semiconductors, that index less the one within the layers was 0.2 to 0.6 too high, so a large birefringence may be half the real one, and a small one many times too small or of the wrong sign. With Pa, spin–orbit coupling could lower the edge by anything from almost nothing to about 1.2 eV, and no value from this spectrum is corrected for that. If p, d or f levels of Pa and I form a band edge, spin–orbit coupling mixes them, which can brighten a weak or forbidden transition, though not one that parity forbids, and can shrink the spread between polarisations. r²SCAN+rVV10 misplaces the f levels of Pa, so the transitions from or to them are unreliable.", "The remaining notes are on the crystal's structure and ground state.", "The ground state's moments on protactinium are the spins alone, without the orbital moments that spin–orbit coupling brings. The real moments on protactinium, and their order, may be quite different, or they may vanish.", "The spins lie 7.4 Å or more apart and hardly couple, so they would be paramagnetic at all but the lowest temperatures."]}, "run_times": {"this_property": ["HSE06 single point with band energies, 2 runs (16 atoms, 12 k-points, bands at 4 k-points, spin-polarised): 13 to 16 min each on 32 vCPUs (Intel Xeon).", "PBEsol+U single point, 2 runs (16 atoms, 4 k-points, spin-polarised): 19 to 40 s each on 4 vCPUs (Intel Xeon).", "PBEsol+U search for the lowest filling of the orbitals (16 atoms, 4 k-points, spin-polarised, light settings): 2.2 min on 4 vCPUs (Intel Xeon).", "r²SCAN+rVV10 single point with independent-particle optics, 2 runs (16 atoms, 60 k-points, spin-polarised): 2.1 min (1 k-point for the optics, 54 empty bands) and 40 min (140 empty bands, k·p interpolation between the k-points) on 16 vCPUs (Intel Xeon).", "Together these used 27 vCPU-hours."]}}